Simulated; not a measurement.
{"fragment": "Ti(CH3)Cp2", "formula": "TiC11H13", "abbreviations": {"Cp": "cyclopentadienyl, C5H5"}, "face": "Ti₅Si₃(0001)", "about": "Part of a network of reactions for the thermal atomic layer deposition of Ti5Si3 on itself. The slab was cut from the crystal at rev-vdW-DF2's lattice (a = 7.444, c = 5.105 Å), and is 7.7 Å thick, with its lowest 53% of atoms held and Si and Ti outermost. In rev-vdW-DF2 it had the lowest surface energy of 13 endings of 3 low-index faces that aren't polar, each in its smallest cell, at chemical potentials midway between those of the film's equilibria with its two neighbouring solids. It's a magnet in rev-vdW-DF2, with up to 0.3 μB on an atom, and the learned potentials that proposed its structures take no spin. In rev-vdW-DF2's tests of this slab with Cl, CO and an adatom, a finer k-mesh than the energies' moved an energy of adsorption by up to 0.005 eV (0.2%), and more held layers by 0.08 eV (3.8%), where the percentages are of those energies' mean size. The moments lie in the slab's held underside, and the calculated crystal has none. They vary by a few μB a cell with the method and the k-mesh, at little cost in energy. r²SCAN+rVV10 would make the clean slab a stronger magnet, and 10 meV an atom lower than without spin, but that state isn't used.", "method": "Plane-wave PAW DFT. rev-vdW-DF2 made the structures and vibrations, from starts that learned potentials proposed, and r²SCAN+rVV10, optB88-vdW and RPBE are single points on those structures. optB88-vdW is close kin to rev-vdW-DF2, so their agreement shows little, and RPBE has no dispersion, so it binds large fragments too weakly. A star marks what is adsorbed. Each fragment is alone in its cell on a clean face, where a film that grows is crowded and rough. Energies are electronic, with no zero-point energy unless they say so. The slab is Ti54Si36, with its lowest 48 atoms held, in a cell of 1.44 nm² by 25 Å, with a dipole correction. Its k-mesh is 2×2 shifted for structures and 2×2 shifted for energies, which are extrapolated from a Gaussian smearing of 0.2 eV. Each energy had a search for lower electronic states. rev-vdW-DF2's also tested for a magnet, and the other methods have spin only where it found one. Free molecules and solids were relaxed in rev-vdW-DF2 too, in cells and meshes of their own, and each method has one cutoff for them and the slab. Atoms count as bonded within 1.22 times the sum of their covalent radii plus 0.1 Å, and hollows of different stacking aren't told apart. Wavenumbers are with the slab held still, so by the reduced mass the stretch of a bond to one of its atoms is too low, by up to about half where that atom is much the lighter.", "search": "The learned potential PET-MAD relaxed 112 starts, which were made by docking it at random sites. It then tried 96 changes to the lowest. Another learned potential relaxed 144 more starts. DFT relaxed 5 of the proposed structures. Its state came from none of those searches' starts, but from a second search or a saddle's descent.", "known_errors": ["Against 9 binding energies of H, O and small molecules on Ru, Rh and Ir, derived from measurements, the mean absolute error was 0.33 eV (29% of the mean size) in rev-vdW-DF2, 0.49 (43%) in r²SCAN+rVV10, 0.33 (29%) in optB88-vdW and 0.29 (25%) in RPBE. In rev-vdW-DF2, all of them were too strong. RPBE's error is mostly that of NH₃ and two alkanes, which it binds too weakly or not at all. In rev-vdW-DF2, 7 differences between them of over 0.2 eV (0.61 on average) were 25% off, and 100% had the right sign. So rev-vdW-DF2 missed our pass mark (0.2 eV and 25%, with differences under 50% off and 85% right in sign). Trends between faces are barely tested. No measured case had a halogen, a precursor or a large ligand, or was on Mo or a compound.", "In all 26 whole reactions that were checked against tabulated enthalpies (of metal halides, carbonyls and RuO₄), all four methods put the way from the gaseous precursor to the film too far uphill, by a mean 1.6 to 1.9 eV a molecule (47% to 57% of the mean size). Their spread doesn't show this error, and how it's shared among the steps is unknown.", "A random 75 early fragments were searched again, about three times as hard and from another seed. In rev-vdW-DF2 that found a state over 0.1 eV lower (3% of a mean formation energy) in 6 of them, by at most 0.8 eV. The larger ones among them had had about 50 to 65 starts on PET-MAD, where later ones have 112."], "first_starts_that_became_something_else_on_PET-MAD": {"Ti(cyclo[CCHCHCHCH])(CH3)(Cp)* + H*": 5, "TiCp2* + CH3*": 3, "TiH(cyclo[CCHCHCHCH])(CH3)(Cp)*": 2, "Ti(CH3)(Cp)* + cyclo[CCHCHCHCH]* + H*": 1, "others": 1}, "formation_energy_eV": {"reaction": "Ti(solid) + 11 CH4(g) → Ti(CH3)Cp2* + 15.5 H2(g)", "rev-vdW-DF2": 7.25, "r²SCAN+rVV10": 8.51, "optB88-vdW": 7.37, "RPBE": 11.51, "range": "4.26 eV, 49% of their mean size (1.26 eV without RPBE)", "signs": "agree"}, "in_rev-vdW-DF2": {"bonded": "Ti to 3 Si and 4 Ti; C to 1 Ti (×7); C to 3 Ti (×2)", "bonds_to_the_slab_Å": {"Ti1–Si(s)": [2.62, 2.65, 3.08], "Ti1–Ti(s)": [2.68, 2.99, 3.18, 3.26], "C2–Ti(s)": [2.33], "C8–Ti(s)": [2.22], "C10–Ti(s)": [2.32, 2.43, 2.53], "C12–Ti(s)": [2.29], "C16–Ti(s)": [2.26], "C18–Ti(s)": [2.31], "C20–Ti(s)": [2.4], "C22–Ti(s)": [2.42, 2.62, 2.63], "C24–Ti(s)": [2.35]}, "own_bonds_Å": {"Ti1–C2": 2.32, "Ti1–C6": 2.33, "Ti1–C8": 2.52, "C6–C8": 1.47, "C8–C10": 1.55, "C10–C12": 1.49, "C6–C14": 1.42, "C12–C14": 1.39, "Ti1–C16": 2.53, "Ti1–H17": 2.14, "C16–C18": 1.44, "C18–C20": 1.42, "C20–C22": 1.45, "C16–C24": 1.45, "C22–C24": 1.45}, "bader_charge_e": -1.51, "bader_charges_e": {"Ti1": 1.32, "C2": -0.53, "C6": -0.25, "C8": -0.37, "C10": -0.46, "C12": -0.23, "C14": -0.02, "C16": -0.27, "C18": -0.13, "C20": -0.2, "C22": -0.38, "C24": -0.23}, "work_function_eV": {"clean": 4.54, "with_it": 3.74}, "d_band_centre_of_the_bonded_atoms_when_clean_eV": 0.98, "moment_of_the_cell_μB": {"clean": 1.9, "with_it": 1.98}, "largest_move_of_a_slab_atom_Å": 0.43, "wavenumbers_cm-1": "76 101 121 129 155 159 183 192 209 217 223 229 246 287 292 299 302 311 355 506 528 531 541 555 568 606 641 647 721 732 743 755 778 780 798 838 858 882 896 911 915 974 990 1005 1018 1037 1045 1052 1054 1088 1204 1208 1210 1272 1279 1295 1332 1350 1357 1369 1382 1406 2553 2717 2852 2893 2955 2980 2984 2998 3016 3083 3091 3100 3159", "poses_and_their_eV_above_it_on_the_structures_mesh": [["Ti to 3 Si and 4 Ti; C to 1 Ti (×7); C to 3 Ti (×2)", 0.0], ["Ti to 1 Si and 2 Ti; C to 1 Ti (×3); H to 1 Ti (×2); C to 3 Ti", 1.38], ["Ti to 3 Ti; C to 1 Ti (×3); H to 1 Ti (×4)", 1.44]], "structure_Å": "Ti1 0.00 0.00 1.39; C2 -0.09 -2.12 2.32; H3 0.85 -2.38 2.84; H4 -0.67 -3.08 2.25; H5 -0.73 -1.55 3.03; C6 -0.64 1.61 2.95; H7 -0.64 0.95 3.82; C8 -1.76 1.70 2.01; H9 -2.70 1.19 2.26; C10 -1.87 3.17 1.53; H11 -2.85 3.64 1.86; C12 -0.68 3.80 2.18; H13 -0.55 4.89 2.26; C14 -0.02 2.89 3.00; H15 0.84 3.14 3.62; C16 2.34 0.18 2.34; H17 1.44 0.02 2.96; C18 3.08 1.42 2.38; H19 2.68 2.40 2.61; C20 4.43 1.15 2.04; H21 5.26 1.84 2.19; C22 4.58 -0.27 1.79; H23 5.52 -0.81 1.97; C24 3.28 -0.87 2.01; H25 3.11 -1.93 2.22; Ti(s) 0.13 -0.27 -1.28; Ti(s) -1.93 1.63 -0.21; Ti(s) 2.98 0.61 0.21; Ti(s) -0.27 -2.91 0.13; Si(s) -1.98 -1.06 -0.01; Si(s) 0.64 1.96 -0.22; Si(s) 1.93 -1.72 -0.28; Ti(s) -3.43 4.28 -0.12; Ti(s) -0.39 4.30 -0.04; Ti(s) 4.50 -1.98 -0.20; Ti(s) 5.97 0.59 -0.25"}, "doubts": ["Some of these results are doubtful; see the notes after them."], "notes_on_the_results": {"doubts": ["It has no spin in r²SCAN+rVV10, which would make the slab a stronger magnet. Its energy includes rev-vdW-DF2's change with spin less the clean slab's, of -0.02 eV.", "It had the program's warning on its electronic state: unconfirmed state.", "It has a ring that lies on the slab, and holds its Ti by only one carbon, so it's well on the way to splitting.", "In DFT 2 of its 5 starts didn't stay whole, and the lowest of those became Ti(CH3)(Cp)* + (Cp)*, so this minimum may be a high and short-lived one, whose energy is no guide to how strongly the face binds it."]}, "run_times": ["a search for a fragment's poses with the learned potential PET-MAD (115 atoms): 2,542 s on 16 vCPUs (Intel Xeon).", "relaxations with a learned potential, and not DFT (115 atoms): 33 s on one shared H100.", "rev-vdW-DF2 relaxation of a slab, 6 runs (90 to 115 atoms): 550 to 1,330 s each on 16 vCPUs (AMD EPYC, Intel Xeon).", "rev-vdW-DF2 single point on a slab, with a search for lower electronic states, 5 runs (90 to 115 atoms): 33 to 2,634 s each on 16 vCPUs (AMD EPYC, Intel Xeon).", "r²SCAN+rVV10 single point on a slab, with a search for lower electronic states, 2 runs (90 to 115 atoms): 157 to 279 s each on 16 vCPUs (AMD EPYC, Intel Xeon).", "optB88-vdW single point on a slab, with a search for lower electronic states, 2 runs (90 to 115 atoms): 1,205 to 1,746 s each on 16 vCPUs (Intel Xeon).", "RPBE single point on a slab, with a search for lower electronic states, 2 runs (90 to 115 atoms): 1,200 to 1,398 s each on 16 vCPUs (AMD EPYC, Intel Xeon).", "rev-vdW-DF2 force constants of an adsorbate by finite differences in the DFT code, 5 runs (115 atoms): 1,141 to 5,166 s each on 16 vCPUs (AMD EPYC, Intel Xeon)."]}